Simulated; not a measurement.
{"formula": "Na2CeCoF8", "space_group": "P2/m", "property": "altermagnetism and spin splitting", "method": {"name": "r²SCAN+U (U = 1 eV on Ce and 2.3 eV on Co)", "program": "dft", "known_error": "Its classing of a given order agreed with a second analysis for all 137 antiferromagnets in our tests, so it is as sure as the calculated order and structure."}, "notes": ["The remaining notes are on the crystal's structure and ground state.", "In our tests on five chlorides and bromides, the gap in r²SCAN with a U was up to 1.5 eV too narrow. We have tested no fluoride, whose gap may be several eV too narrow.", "r²SCAN+U can choose the wrong magnetic order, or give one to a crystal that really has none."], "structure": {"cell": {"a": 3.86, "b": 7.381, "c": 5.412, "beta": 93}, "sites": [["Na", "2i", 0, 0.2784, 0], ["Ce", "1g", 0.5, 0, 0.5], ["Co", "1h", 0.5, 0.5, 0.5], ["F", "2m", 0.0049, 0, 0.261], ["F", "2n", 0.0723, 0.5, 0.2788], ["F", "4o", 0.4682, 0.2453, 0.7322]], "relaxed_in": "r²SCAN+U (U = 1 eV on Ce and 2.3 eV on Co)", "starting_structure": "a calculated one from the Alexandria database"}, "values": {"is_altermagnet": false, "largest_spin_moment_within_a_sphere_μB": 2.62}, "ground_state": {"method": "r²SCAN+U", "program": "dft", "energy_above_hull_meV_per_atom": 80, "magnetic_order": "antiferromagnetic"}, "notes_on_the_results": {"notes": ["In the calculated order, spins are opposed in all of the Co–Co pairs at 3.86 Å and in all at 5.41 Å. The real crystal's pattern can be another.", "It isn't an altermagnet, since a translation takes one spin's atoms to the other's, which makes the two spins' bands the same at every k-point. None of the orders that were searched is one."]}}